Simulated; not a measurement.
{"formula": "LaIrAs2", "space_group": "Cmcm", "property": "plasma frequency and Fermi velocity", "method": {"name": "r²SCAN", "program": "The DFT code and BoltzTraP2 26.3.1", "known_error": "In our tests on 28 metals, its plasma frequencies missed the measured ones by 13% in the median and were mostly too high, most of all in the magnets Fe and FeSn, at 1.7 and 2.6 times the measured."}, "notes": ["BoltzTraP2 interpolated the bands from 572 irreducible k-points. The sums over the Fermi surface are at 300 K, without spin–orbit coupling. The plasma frequency is Drude's, unscreened. All electrons are taken to have one mean free path λ, which isn't calculated. Correlations that make electrons heavier are left out."], "values": {"plasma_frequency_eV": 4.13, "rms_fermi_velocity_1e5_m_per_s": 6.92, "resistivity_times_mean_free_path_1e-16_ohm_m2": 20.9, "lowest_plasma_frequency_eV": 2.47, "highest_plasma_frequency_eV": 5.13, "resistivity_times_mean_free_path_along_best_axis_1e-16_ohm_m2": 15.5, "resistivity_times_mean_free_path_along_worst_axis_1e-16_ohm_m2": 48.7}, "structure": {"cell": {"a": 4.421, "b": 16.457, "c": 4.61}, "sites": [["La", "4c", 0, 0.1086, 0.25], ["Ir", "4c", 0, 0.3138, 0.25], ["As", "4c", 0, 0.4632, 0.25], ["As", "4c", 0, 0.7472, 0.25]], "relaxed_in": "r²SCAN", "starting_structure": "a calculated one from the Alexandria database"}, "ground_state": {"method": "r²SCAN", "program": "dft", "energy_above_hull_meV_per_atom": 80, "magnetic_order": "none"}, "notes_on_the_results": {"notes": ["The plasma frequency is 5.13 eV along c, 4.33 along a and 2.47 along b, with a root mean square of 4.13. On their own k-mesh, these sums have 0.29 states per eV and atom at the Fermi level.", "The resistivity times λ is 15.5 × 10⁻¹⁶ Ω m² along c, 17.2 along a and 48.7 along b, with a harmonic mean of 20.9."]}, "run_times": {"this_property": ["r²SCAN single point with band energies (8 atoms, 280 k-points, bands at 96 k-points): 12 s on 4 vCPUs (AMD EPYC).", "r²SCAN single point with band energies, 4 runs (8 atoms, 280 k-points): from 10 s (bands at 216 k-points) to 16 s (bands at 320 k-points) on 16 vCPUs (AMD EPYC), summing to 57 s.", "BoltzTraP2, band interpolation and Boltzmann transport, 3 runs (8 atoms): from 6 s (4 bands, 96 irreducible k-points) to 8 s (5 bands, 572 irreducible k-points) on 4 vCPUs (AMD EPYC), summing to 20 s.", "Together these used 17 vCPU-minutes."]}}